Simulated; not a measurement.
{"formula": "LiWF6", "space_group": "P-1", "property": "Bader charges", "method": {"name": "r²SCAN+U (U = 3 eV on W), with Bader's analysis of the density", "program": "our DFT code", "known_error": "In our tests on over 100 crystals, our DFT code's and VASP's mean charges of an element differed by 0.01 e in the median, and by about 0.3 e at most, in perchlorates, where our DFT code's match a calculation with all the electrons."}, "notes": ["A Bader charge is not an oxidation state: in a salt it's usually smaller, and in an alloy it also counts how the atoms share the space.", "Our own script averages the atoms' charges, and gives any maximum of the density on a bond between two like atoms of a non-metal or metalloid to those atoms.", "The values leave out spin–orbit coupling.", "The remaining notes are on the crystal's structure and ground state.", "The gap in r²SCAN+U may be too narrow, but a U on Mo or W can also open a gap in a crystal that is really a metal.", "The magnetic orders were compared without spin–orbit coupling, which is strong on W, and can change which is lowest.", "r²SCAN+U can choose the wrong magnetic order, or give one to a crystal that really has none.", "A U can give moments to a compound with one d electron that really has none, as it does the metal SrVO₃, and VO₂, whose ions really pair."], "caution": "The crystal's structure or ground state is in some doubt; see the notes after the results.", "structure": {"cell": {"a": 5.081, "b": 5.014, "c": 5.333, "alpha": 64.19, "beta": 63.65, "gamma": 61.81}, "sites": [["Li", "1a", 0, 0, 0], ["W", "1h", 0.5, 0.5, 0.5], ["F", "2i", 0.1359, 0.7393, 0.7392], ["F", "2i", 0.2573, 0.6359, 0.2506], ["F", "2i", 0.3676, 0.1493, 0.7439]], "relaxed_in": "r²SCAN+U (U = 3 eV on W)", "starting_structure": "a calculated one from the Alexandria database"}, "values": {"mean_charges_e": {"Li": 0.93, "W": 3.22, "F": -0.69}, "mean_basin_volumes_Å3": {"Li": 2.9, "W": 9.4, "F": 15.0}}, "ground_state": {"method": "r²SCAN+U", "program": "our DFT code", "energy_above_hull_meV_per_atom": 0, "magnetic_order": "ferromagnetic", "kind_of_order_is_decided_in_this_method": false}, "notes_on_the_results": {"notes": ["The remaining notes are on the crystal's structure and ground state.", "The magnetic order is undecided, since the lowest states are too close to rank with confidence.", "The gap depends on the order: in r²SCAN+U and on the same k-points, another state, with opposed spins and no net moment, has a gap that is 0.08 eV wider."]}, "run_times": {"this_property": ["Our DFT code, r²SCAN+U single point with Bader charges (8 atoms, 384 k-points, spin-polarised): 34 s on 16 vCPUs (Intel Xeon)."]}}